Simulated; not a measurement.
{"material": "amorphous SiO₂/largely crystalline HfO₂ with an oxide layer of 50% Nd and 50% U, at 3.6×10¹⁴ cations/cm²", "family": "thinner and thicker dipole layers between amorphous silica and largely crystalline hafnia", "design": {"dopant": "U", "codopant": "Nd", "share": 50, "cations": 4}, "added_cations_1e14_per_cm2": {"Nd": 1.81, "U": 1.81}, "method": "Learned potentials made this structure. NEP89 quenched the two films, and PET-MAD relaxed them, and then, with every mass set to 25 u, melted the middle of the stack at 5000 K, held it at 3200 K for 4.5 ps, cooled it to 1400 K in 9 ps and then to 100 K, and relaxed it. r²SCAN in our DFT code at 500 eV (PAW, Γ point, dipole correction) then relaxed it for up to 12 steps, towards 0.12 eV/Å. Atoms tagged 0 stayed where the potentials put them, and those tagged 2 moved as one body. The undoped stacks' and crystalline oxides' values were calculated beforehand in our DFT code, with the same PAW files. A threshold shift is the vacuum step of a blank, which is the same stack with a layer of HfO₂, less this stack's. The learned potential is poor for open 4f shells, so it melted La in place of Nd, and only the DFT relaxation tells the two apart. There Nd is trivalent, with its 4f electrons held in the core, so their levels are left out of the gap. The blank's layer has as many cations as this one. What HSE06 adds to the blank is taken from a blank with eight. No cell was tested for whether bonds still join the silica to the hafnia.", "check_against_measurements": "At this dose the method failed its check. With La, Al and Y, mean shifts from the blank were 0.165 V off, where predicting no shift gives 0.166, though the three came out in the measured order. From the stack with no layer, which wasn't the check's zero, they were 0.05 V off. The measured values were interpolated or scaled from other doses, and the other elements and quantities are unchecked at this one. No measured shift was compared for Nd. No measured shift was compared for U.", "limits": "There is no silicon channel, gate metal or fixed charge, and the layer was put at the interface by hand. The potentials have no explicit long-range electrostatics. PET-MAD's energies favour large dipoles more than r²SCAN's do, so it probably exaggerates differences between layers. The slab's free faces can set its gap. The melt's height is fixed by an assumed volume for each oxide, which the added thickness mostly repeats.", "note": "This is one small glass. Its step scatters from glass to glass by 0.6 to 1.2 V, depending on the layer, so only the mean of many is a prediction. A state's shares are as our DFT code divides it among the atoms, and another division would give other shares.", "caution": "Some of these results are doubtful; see the notes after them.", "zero_of_the_shifts": "The blank only adds HfO₂ to HfO₂, which should shift nothing, yet its vacuum step lies 0.21 ± 0.05 V from that of the stack with no layer, for an unknown cause. So the zero of these shifts is unsure by about that much, and those from the blank were mostly more negative than the measured ones.", "threshold_shift_of_all_cells_V": {"mean": -0.228, "standard_error": 0.063, "cells": 125, "mean_from_the_stack_with_no_layer": -0.016}, "r2SCAN": {"vacuum_step_hafnia_less_silica_eV": -1.014, "slab_gap_eV": 1.373, "highest_filled_state_shares": {"Si": 0.0, "O": 0.95, "Hf": 0.05, "Nd": 0.0, "U": 0.0}, "lowest_empty_state_shares": {"Si": 0.0, "O": 0.09, "Hf": 0.0, "Nd": 0.0, "U": 0.91}, "threshold_shift_V": -0.053, "largest_force_left_eV_per_angstrom": 0.166, "dopants": {"Nd": {"effective_coordination_number": 5.54, "oxygen_bond_angstrom": 2.361, "share_of_its_oxygens_on_Si": 0.92, "share_of_its_oxygens_on_Hf": 0.15}, "U": {"effective_coordination_number": 4.38, "oxygen_bond_angstrom": 2.011, "share_of_its_oxygens_on_Si": 0.18, "share_of_its_oxygens_on_Hf": 0.73}}, "Si_O_Si_bridges": 41, "oxygens_on_one_Si": 14, "O_O_bonds": 0}, "structure_from_the_learned_potentials": {"cell_angstrom": [10.5, 10.5, 28.0], "elements": "Si Si Si O O Si O Si O O O O O Si O Si O Si O O O Si O O Si O O O O O Si Si Si O Si Si O Si O O O O Si O Si O O O O O Si Si O O O Si Si O O O Si O O Si O O O O O O O O Hf O O O Hf O O O O O O O O O O O Hf Hf O O O O Hf O Hf Hf Hf Hf Hf O O O O Hf O Hf O Hf Hf O O O O Hf O O Hf O Hf Hf Hf O O Hf Hf O Hf Hf O O O O Hf O O O O O O O O O O O Nd O O U O O O O O U Nd", "tags": "1000001001111010101000100000111111001100000110100011111111101111011010001222122122122221111112211121212112121222112111222112211122122121112212211111111111111", "positions_angstrom": [[3.076, 5.777, 11.643], [4.351, 6.326, 8.677], [2.448, 8.462, 7.828], [2.838, 4.144, 5.988], [7.627, 9.33, 5.131], [5.653, 1.527, 7.578], [5.338, 0.578, 8.806], [7.677, 0.293, 5.825], [6.146, 0.677, 6.258], [0.83, 0.271, 9.738], [7.063, 2.995, 14.363], [3.87, 6.09, 10.242], [2.147, 6.949, 12.106], [7.079, 5.138, 5.931], [6.926, 10.389, 11.089], [1.261, 4.443, 6.238], [0.941, 2.98, 9.882], [0.442, 7.311, 6.179], [4.236, 9.785, 10.735], [1.574, 8.473, 6.445], [0.241, 3.421, 5.437], [9.214, 2.897, 5.753], [6.884, 4.82, 11.167], [8.537, 1.519, 5.094], [8.112, 7.9, 5.761], [5.745, 7.101, 8.519], [7.882, 7.853, 7.382], [10.353, 6.924, 7.63], [9.149, 3.958, 9.757], [1.088, 9.397, 11.87], [9.94, 6.997, 9.235], [0.768, 9.236, 10.297], [4.283, 5.89, 14.514], [0.353, 5.798, 9.892], [7.291, 6.694, 8.371], [4.309, 4.074, 6.667], [4.975, 1.466, 11.923], [6.668, 4.09, 15.5], [3.362, 9.729, 8.176], [4.557, 2.524, 6.979], [8.149, 4.062, 5.369], [8.451, 0.153, 7.243], [8.473, 1.536, 8.111], [9.899, 8.436, 10.007], [3.938, 0.11, 9.372], [7.405, 5.312, 7.522], [1.7, 8.348, 9.284], [3.285, 7.091, 7.743], [7.002, 2.208, 8.181], [9.685, 7.836, 5.326], [5.438, 10.448, 11.771], [8.247, 4.0, 11.128], [8.375, 6.595, 9.533], [2.512, 4.21, 11.723], [7.596, 2.456, 11.329], [2.109, 2.962, 12.714], [8.119, 0.96, 11.007], [8.874, 1.06, 9.591], [0.778, 3.007, 13.676], [4.376, 4.826, 8.101], [1.621, 1.59, 10.213], [4.224, 5.685, 12.872], [9.527, 1.574, 15.136], [0.196, 4.279, 9.292], [0.984, 4.418, 7.858], [3.081, 1.468, 9.562], [3.275, 4.975, 15.405], [9.368, 2.627, 7.351], [9.099, 4.159, 12.521], [7.318, 6.586, 5.196], [1.026, 5.926, 5.6], [5.529, 4.662, 5.741], [1.635, 9.988, 18.775], [3.963, 6.479, 21.083], [6.451, 1.233, 22.842], [3.964, 9.979, 21.085], [4.062, 4.822, 17.624], [6.493, 6.48, 20.886], [1.246, 6.475, 20.906], [7.895, 4.898, 18.895], [6.45, 4.731, 22.84], [3.651, 1.225, 22.903], [5.908, 3.68, 16.882], [8.89, 8.227, 22.906], [1.205, 4.726, 22.863], [6.45, 8.236, 22.836], [9.22, 2.972, 21.091], [5.377, 6.509, 17.281], [9.359, 8.393, 17.751], [6.588, 9.908, 18.73], [0.099, 8.255, 19.318], [5.939, 1.3, 19.081], [4.066, 7.426, 14.921], [6.492, 9.986, 20.882], [2.502, 6.476, 22.486], [1.807, 10.428, 14.35], [6.792, 6.603, 18.78], [1.748, 2.752, 18.808], [10.338, 1.224, 21.386], [9.285, 3.462, 14.381], [7.743, 9.977, 22.47], [7.883, 8.3, 19.178], [1.247, 9.977, 20.905], [8.174, 4.647, 15.729], [2.65, 4.705, 19.069], [2.502, 2.975, 22.486], [0.895, 2.298, 16.978], [10.335, 4.724, 21.388], [0.097, 1.24, 19.19], [7.743, 6.477, 22.473], [2.502, 9.976, 22.486], [9.22, 9.975, 21.089], [5.359, 4.683, 19.219], [5.749, 5.19, 14.73], [6.495, 2.975, 20.883], [1.944, 3.397, 15.531], [3.199, 2.845, 13.891], [2.738, 1.116, 19.108], [7.743, 2.974, 22.472], [3.65, 8.226, 22.902], [5.082, 4.729, 21.367], [6.795, 3.133, 18.746], [1.478, 6.483, 18.839], [1.247, 2.971, 20.904], [3.966, 2.978, 21.087], [9.686, 1.182, 17.232], [9.395, 5.092, 17.418], [5.337, 8.244, 19.234], [5.08, 8.23, 21.364], [5.083, 1.229, 21.366], [2.894, 9.69, 17.011], [1.206, 8.228, 22.863], [8.889, 4.724, 22.904], [2.632, 8.234, 19.053], [10.336, 8.227, 21.388], [0.107, 4.728, 19.08], [0.144, 6.712, 17.323], [8.474, 2.704, 17.743], [1.207, 1.228, 22.863], [8.893, 1.223, 22.905], [1.81, 1.613, 11.842], [9.22, 6.476, 21.094], [3.649, 4.728, 22.901], [8.236, 10.236, 17.586], [2.863, 6.495, 17.313], [8.178, 6.78, 17.235], [3.162, 8.777, 13.084], [9.656, 9.221, 14.379], [0.13, 4.386, 15.717], [0.083, 0.102, 13.591], [5.266, 9.512, 13.034], [3.145, 3.114, 17.159], [9.23, 0.626, 12.142], [0.249, 9.875, 17.242], [5.595, 9.48, 17.018], [4.077, 8.203, 17.205], [5.567, 3.484, 12.5]]}, "structure_after_r2SCAN": {"cell_angstrom": [10.5, 10.5, 28.0], "elements": "Si Si Si O O Si O Si O O O O O Si O Si O Si O O O Si O O Si O O O O O Si Si Si O Si Si O Si O O O O Si O Si O O O O O Si Si O O O Si Si O O O Si O O Si O O O O O O O O Hf O O O Hf O O O O O O O O O O O Hf Hf O O O O Hf O Hf Hf Hf Hf Hf O O O O Hf O Hf O Hf Hf O O O O Hf O O Hf O Hf Hf Hf O O Hf Hf O Hf Hf O O O O Hf O O O O O O O O O O O Nd O O U O O O O O U Nd", "tags": "1000001001111010101000100000111111001100000110100011111111101111011010001222122122122221111112211121212112121222112111222112211122122121112212211111111111111", "positions_angstrom": [[3.375, 5.841, 11.676], [4.351, 6.326, 8.677], [2.448, 8.462, 7.828], [2.838, 4.144, 5.988], [7.627, 9.33, 5.131], [5.653, 1.527, 7.578], [5.342, 0.553, 8.784], [7.677, 0.293, 5.825], [6.146, 0.677, 6.258], [0.836, 0.334, 9.892], [7.597, 3.368, 14.29], [3.916, 6.261, 10.217], [2.457, 6.927, 12.339], [7.079, 5.138, 5.931], [6.885, 10.558, 11.139], [1.261, 4.443, 6.238], [1.006, 3.076, 10.004], [0.442, 7.311, 6.179], [4.194, 9.977, 10.783], [1.574, 8.473, 6.445], [0.241, 3.421, 5.437], [9.214, 2.897, 5.753], [7.097, 4.858, 11.234], [8.537, 1.519, 5.094], [8.112, 7.9, 5.761], [5.745, 7.101, 8.519], [7.882, 7.853, 7.382], [10.353, 6.924, 7.63], [9.2, 3.976, 9.674], [1.079, 9.343, 11.935], [9.942, 7.024, 9.232], [0.769, 9.265, 10.332], [4.861, 6.257, 14.257], [0.385, 5.853, 9.901], [7.291, 6.694, 8.371], [4.309, 4.074, 6.667], [5.026, 1.884, 11.503], [7.283, 4.6, 15.298], [3.362, 9.729, 8.176], [4.557, 2.524, 6.979], [8.149, 4.062, 5.369], [8.451, 0.153, 7.243], [8.473, 1.536, 8.111], [9.904, 8.471, 10.007], [3.915, 0.166, 9.331], [7.405, 5.312, 7.522], [1.704, 8.399, 9.302], [3.285, 7.091, 7.743], [7.002, 2.208, 8.181], [9.685, 7.836, 5.326], [5.371, 10.85, 11.711], [8.461, 4.06, 11.134], [8.384, 6.619, 9.527], [2.943, 4.251, 11.616], [7.876, 2.512, 11.5], [2.539, 3.035, 12.625], [8.181, 0.992, 11.053], [8.877, 1.07, 9.604], [1.29, 3.429, 13.577], [4.376, 4.826, 8.101], [1.681, 1.662, 10.253], [4.703, 5.782, 12.685], [10.044, 1.855, 14.905], [0.256, 4.327, 9.31], [0.984, 4.418, 7.858], [3.033, 1.514, 9.409], [3.913, 5.335, 15.192], [9.368, 2.627, 7.351], [9.521, 4.316, 12.347], [7.318, 6.586, 5.196], [1.026, 5.926, 5.6], [5.529, 4.662, 5.741], [2.306, 10.505, 18.534], [4.676, 7.041, 20.835], [7.163, 1.795, 22.594], [4.676, 10.541, 20.836], [4.7, 5.351, 17.402], [7.205, 7.042, 20.637], [1.958, 7.037, 20.658], [8.577, 5.438, 18.683], [7.162, 5.292, 22.591], [4.364, 1.787, 22.654], [6.54, 4.234, 16.691], [9.603, 8.789, 22.657], [1.918, 5.288, 22.614], [7.163, 8.798, 22.587], [9.932, 3.534, 20.842], [6.027, 7.058, 17.026], [10.015, 8.917, 17.384], [7.259, 10.459, 18.483], [0.79, 8.797, 19.028], [6.631, 1.855, 18.853], [4.606, 7.8, 14.572], [7.205, 10.548, 20.633], [3.215, 7.038, 22.237], [1.85, 10.367, 14.294], [7.475, 7.142, 18.527], [2.434, 3.278, 18.591], [11.05, 1.786, 21.137], [9.836, 3.807, 14.232], [8.456, 10.539, 22.222], [8.568, 8.842, 18.862], [1.96, 10.539, 20.656], [8.786, 5.162, 15.454], [3.327, 5.266, 18.861], [3.214, 3.537, 22.237], [1.595, 2.685, 16.747], [11.047, 5.286, 21.14], [0.754, 1.807, 18.974], [8.456, 7.039, 22.224], [3.214, 10.538, 22.238], [9.932, 10.537, 20.84], [6.043, 5.242, 18.979], [6.36, 5.66, 14.489], [7.207, 3.537, 20.634], [2.53, 3.81, 15.356], [3.659, 2.931, 13.794], [3.402, 1.636, 18.891], [8.455, 3.535, 22.223], [4.363, 8.788, 22.654], [5.794, 5.291, 21.118], [7.47, 3.695, 18.516], [2.125, 7.021, 18.571], [1.96, 3.532, 20.655], [4.678, 3.54, 20.838], [10.333, 1.705, 17.082], [10.036, 5.605, 17.168], [6.02, 8.792, 18.969], [5.793, 8.792, 21.116], [5.795, 1.791, 21.117], [3.568, 10.202, 16.715], [1.919, 8.79, 22.614], [9.602, 5.285, 22.655], [3.352, 8.773, 18.764], [11.048, 8.789, 21.139], [0.792, 5.273, 18.815], [0.8, 7.227, 17.042], [9.154, 3.294, 17.46], [1.919, 1.79, 22.614], [9.605, 1.785, 22.656], [2.039, 1.665, 11.862], [9.933, 7.038, 20.845], [4.362, 5.29, 22.652], [8.889, 10.812, 17.37], [3.509, 7.019, 17.038], [8.814, 7.273, 16.97], [3.28, 8.975, 13.021], [9.874, 9.376, 14.995], [0.709, 4.776, 15.562], [0.096, 0.029, 13.665], [5.127, 10.218, 13.129], [3.784, 3.63, 16.992], [9.258, 0.447, 12.183], [0.924, 10.433, 17.032], [6.23, 10.056, 16.776], [4.75, 8.734, 16.963], [5.886, 3.569, 12.626]]}, "notes_on_the_results": {"known_limit": "Where our DFT code holds a lanthanide's 4f shell in the core, it uses pslibrary's PAW files with an added f projector. That projector was set by agreement with VASP, so a repeat in VASP isn't wholly independent. "}, "run_times": ["melt and quench of 2 cells with the learned potential PET-MAD, 64 runs (157 atoms): 1,991 to 5,179 s each on 4 vCPUs (AMD EPYC, Intel Xeon).", "r²SCAN relaxation in our DFT code, 126 runs (157 atoms): 367 to 2,082 s each on 16 vCPUs (AMD EPYC, Intel Xeon).", "HSE06 single point in our DFT code, 4 runs (157 atoms): 545 to 947 s each on 16 vCPUs (AMD EPYC)."]}